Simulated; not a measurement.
{"formula": "SbSBr", "space_group": "Pnma", "property": "relaxed structure and ground state", "method": {"name": "LDA", "program": "dft", "in_general": "The crystal is relaxed with density functional theory in a plane-wave PAW code, using LDA, the local density approximation, with spin. DFT starts from a learned potential's guess (PET-MAD or PET-OMat) where that lies near the starting structure, and from the starting structure too where the guess goes far. A few collinear magnetic orders are tried wherever a moment survives, and the relaxation keeps the starting symmetry unless such an order lowers it. All this is at 0 K, for perfectly ordered crystals, without zero-point energy, spin–orbit coupling, a Hubbard U or long-range dispersion forces.", "caveats": ["Its PAW files were made for PBE, and in tests two programs' LDA formation energies typically differed by 0.01 eV per atom, and by 0.02 in oxides."]}, "values": {"volume_Å3_per_atom": 24.73, "density_g_per_cm3": 5.23, "formation_energy_eV_per_atom": -0.473, "band_gap_eV": 1.46, "least_direct_gap_eV": 1.69, "magnetic_order": "none"}, "structure": {"cell": {"a": 7.999, "b": 3.882, "c": 9.557}, "sites": [["Sb", "4c", 0.1295, 0.25, 0.1336], ["S", "4c", 0.3335, 0.25, 0.4502], ["Br", "4c", 0.0162, 0.25, 0.6738]], "relaxed_in": "LDA", "starting_structure": "a measured one from the Crystallography Open Database", "before_relaxation": {"space_group": "Pnma", "cell": {"a": 8.178, "b": 3.934, "c": 9.7}, "sites": [["Sb", "4c", 0.1231, 0.25, 0.1321], ["S", "4c", 0.337, 0.25, 0.4518], ["Br", "4c", 0.0132, 0.25, 0.6768]]}}, "measured": ["Measured at an unlisted temperature: a = 8.178 Å, b = 3.934 Å and c = 9.700 Å (Inushima, Journal of Physics and Chemistry of Solids 60, 587, 1999; COD 1521208). The relaxed volume is 4.9% smaller. In the measured cell, the relaxed fractional coordinates put every atom within 0.06 Å of its measured place."], "notes_on_the_results": {"notes": ["Relaxed SbSBr: space group Pnma, 12 atoms in the primitive cell, 24.73 Å³ per atom, 5.23 g/cm³", "Neighbours: Sb has 3 S (1 at 2.50 and 2 at 2.63 Å) and 4 Br (2 at 2.92 and 2 at 3.46 Å) [1 more S at 3.44 Å]. S has 3 Sb (1 at 2.50 and 2 at 2.63 Å). Br has 4 Sb (2 at 2.92 and 2 at 3.46 Å, the nearest two 83° apart). The shortest Sb–Sb distance is 3.82 Å.", "The strongest bonds, judged by their lengths, form chains, and the shortest contact between those is S–Br at 3.32 Å.", "Formation energy: −0.473 eV per atom, from rhombohedral Sb (space group R-3m), orthorhombic S₈ (space group Fddd) and solid Br₂ (space group Cmce).", "Magnetism: no moments survive from a start with parallel spins.", "Band gap (LDA): 1.46 eV, indirect, from a point near k = (0, 0.22, 0) to a point near k = (0.25, 0, 0.33). The least direct gap is 1.69 eV, at a point near k = (0.2, 0, 0.34). Here k is in the reciprocal axes of the conventional cell."]}, "run_times": {"this_calculation": ["LDA single point (12 atoms, 36 k-points, spin-polarised): 40 s on 4 vCPUs (Intel Xeon).", "LDA relaxation (12 atoms, 36 k-points, 11 steps): 82 s on 4 vCPUs (Intel Xeon).", "LDA relaxation (12 atoms, 126 k-points, 2 steps): 6 s on 16 vCPUs (Intel Xeon).", "LDA single point with band energies, 2 runs (12 atoms, 36 k-points): 29 s (bands at 66 k-points) and 31 s (bands at 18 k-points) on 4 vCPUs (Intel Xeon).", "Together these used 14 vCPU-minutes."]}}